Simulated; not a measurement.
{"formula": "La2ZrSe5", "space_group": "Pnma", "property": "effective masses", "method": {"name": "r²SCAN+rVV10 without spin–orbit coupling or phonons, as the bare bands' conductivity masses, averaged over each edge's carriers at 300 K", "program": "The DFT code and BoltzTraP2 26.3.1", "known_error": "In our tests against HSE06 with spin–orbit coupling, r²SCAN's mean masses were 8% off for the electrons of 12 semiconductors and 13% off for the holes of nine, which were mostly too light."}, "notes": ["A carrier's mass is the harmonic mean over directions.", "The distance to the next band is the least at one k-point, among the states within 0.1 eV of the edge."], "caution": "The crystal's structure or ground state is in some doubt; see the notes after the results.", "values": {"electron_mass_mₑ": 0.84, "electron_masses_by_direction_mₑ": {"along b": 0.67, "along c": 0.86, "along a": 1.1}, "electron_density_of_states_mass_mₑ": 0.81, "effective_density_of_conduction_states_at_300_K_per_cm3": 1.8e+19, "conduction_bottom_at": "Γ", "distance_to_the_next_conduction_band_eV": 0.25, "hole_mass_mₑ": 0.52, "hole_masses_by_direction_mₑ": {"along c": 0.35, "along b": 0.48, "along a": 1.1}, "hole_density_of_states_mass_mₑ": 0.52, "effective_density_of_valence_states_at_300_K_per_cm3": 9.5e+18, "valence_top_at": "Γ", "distance_to_the_next_valence_band_eV": 0.21}, "structure": {"cell": {"a": 11.999, "b": 8.558, "c": 7.734}, "sites": [["La", "8d", 0.1724, 0.0001, 0.0568], ["Zr", "4c", 0.0099, 0.25, 0.5756], ["Se", "4c", 0.0048, 0.25, 0.9445], ["Se", "4c", 0.1913, 0.25, 0.3572], ["Se", "4c", 0.2908, 0.25, 0.8388], ["Se", "8d", 0.0747, 0.5366, 0.6771]], "relaxed_in": "r²SCAN+rVV10", "starting_structure": "a calculated one from the Materials Project"}, "ground_state": {"method": "r²SCAN+rVV10", "program": "dft", "energy_above_hull_meV_per_atom": 0, "magnetic_order": "none"}, "notes_on_the_results": {"notes": ["The remaining notes are on the crystal's structure and ground state.", "At its size, the gap in r²SCAN+rVV10 is typically 20 to 40% too narrow, by our tests, and can be under half the real one."]}, "run_times": {"this_property": ["r²SCAN+rVV10 single point with band energies, 6 runs (32 atoms, 18 k-points): from 22 s (bands at 20 k-points) to 2.4 min (bands at 320 k-points) on 16 vCPUs (AMD EPYC), summing to 8.5 min.", "BoltzTraP2, band interpolation and Boltzmann transport (32 atoms, 7 bands, 365 irreducible k-points): 9 s on 4 vCPUs (AMD EPYC).", "Together these used 2.3 vCPU-hours."]}}